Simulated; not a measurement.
{"formula": "BiHgN", "space_group": "P-1", "property": "phonon spectrum", "method": {"name": "harmonic phonons by finite displacements in r²SCAN+rVV10", "program": "Our DFT code for the forces and phonopy 4.13 for the interpolation, with our own scripts for the force constants and sums", "known_error": "In our tests of r²SCAN, 11 of 136 crystals with a measured structure had an imaginary mode, and in 7 crystals whose lowest mode was at 20i to 73i cm⁻¹, VASP's lay within 9 cm⁻¹ of it."}, "notes": ["The force constants are from frozen waves at 8 distinct wavevectors, on a superlattice that is at least 6 Å across.", "The electrons are smeared by 0.15 eV, which weakens any anomaly that comes from the Fermi surface.", "The zone's boundary is listed only where a wave doubles the cell.", "In a metal an imaginary mode can depend on the functional: in our test on a compound without moments, one of about 70i cm⁻¹ in r²SCAN was a real 75 in PBEsol.", "The k-points can move a metal's low modes far: in our tests a denser mesh raised one by half in one metal, and made a large imaginary one real in another.", "The dispersion's lines are in the reciprocal axes of the conventional cell, and run from Γ up to the wave that doubles the primitive cell. A point with * is interpolated, which is least sure for the lowest branches, and can make a real mode imaginary. On a superlattice under 10 Å across, a low mode with * can be off by half or more, as one was in our test of HfVGe.", "A negative frequency is an imaginary one.", "Wavevectors q are in the reciprocal axes of the conventional cell.", "The vibrations are calculated without spin–orbit coupling, which can shift them with such heavy atoms."], "caution": "Some of these results are doubtful; see the notes after them.", "structure": {"cell": {"a": 3.345, "b": 9.539, "c": 11.54, "alpha": 80.81, "beta": 92.31, "gamma": 84.49}, "sites": [["Bi", "2i", -0.2078, 0.3354, 0.2781], ["Bi", "2i", 0.3312, 0.3454, 0.7722], ["Hg", "2i", 0.1153, 0.3407, 0.5223], ["Hg", "2i", 0.247, 0.3544, 0.035], ["N", "2i", 0.0224, 0.9971, 0.0477], ["N", "2i", 0.4781, 0.0031, 0.4523]], "relaxed_in": "r²SCAN+rVV10", "starting_structure": "a calculated one from the Alexandria database"}, "values": {"has_imaginary_modes": true, "most_imaginary_frequency_cm-1": -37, "most_imaginary_at": "q = (1/2, 0, 1/2)", "highest_frequency_cm-1": 2378, "optical_frequencies_at_gamma_cm-1": [-12, 5, 13, 16, 19, 20, 21, 21, 24, 26, 27, 34, 35, 38, 45, 50, 53, 55, 58, 60, 70, 74, 78, 80, 82, 84, 107, 115, 118, 124, 127, 2366, 2378], "frequencies_at_zone_boundary_cm-1": {"q = (1/2, 0, 1/2)": [-37, -34, -8, -4, 13, 15, 18, 28, 30, 36, 37, 37, 42, 43, 52, 59, 60, 61, 66, 68, 71, 77, 79, 80, 82, 83, 88, 101, 109, 111, 115, 117, 122, 123, 2364, 2376], "q = (1/2, 1/2, 1/2)": [-37, -34, -17, 6, 13, 17, 22, 28, 29, 35, 36, 37, 42, 42, 52, 59, 60, 61, 68, 68, 71, 76, 79, 80, 82, 84, 86, 101, 109, 111, 115, 118, 122, 123, 2364, 2377], "q = (1/2, 0, 0)": [-36, -28, -7, 8, 13, 14, 19, 28, 28, 36, 37, 39, 44, 47, 47, 53, 56, 63, 65, 66, 71, 77, 79, 79, 84, 85, 88, 101, 109, 110, 115, 117, 122, 124, 2364, 2376], "q = (1/2, 1/2, 0)": [-36, -28, -18, 2, 16, 16, 21, 27, 28, 36, 37, 38, 44, 47, 47, 53, 56, 63, 65, 68, 71, 76, 78, 80, 83, 84, 86, 101, 109, 110, 115, 117, 122, 124, 2364, 2377], "q = (0, 1/2, 0)": [-13, 2, 5, 7, 12, 15, 16, 19, 21, 21, 22, 25, 27, 28, 35, 38, 40, 40, 48, 51, 52, 59, 60, 68, 75, 78, 82, 83, 85, 107, 114, 118, 124, 127, 2366, 2378], "q = (0, 1/2, 1/2)": [-9, 7, 9, 10, 14, 14, 15, 17, 22, 24, 27, 30, 32, 36, 37, 40, 40, 46, 50, 50, 51, 54, 58, 66, 75, 82, 84, 88, 92, 107, 110, 112, 124, 125, 2366, 2378], "q = (0, 0, 1/2)": [-6, 6, 10, 10, 10, 11, 15, 16, 18, 23, 27, 31, 32, 34, 36, 38, 45, 46, 48, 50, 54, 55, 59, 68, 74, 82, 84, 88, 92, 106, 111, 112, 124, 125, 2366, 2378]}, "dispersion_cm-1": {"(ζ, 0, 0)": {"ζ = 0": [-12, 0, 0, 0, 5, 13, 16, 19, 20, 21, 21, 24, 26, 27, 34, 35, 38, 45, 50, 53, 55, 58, 60, 70, 74, 78, 80, 82, 84, 107, 115, 118, 124, 127, 2366, 2378], "ζ = 1/4*": [-28, -17, -8, 4, 11, 14, 17, 20, 26, 29, 33, 35, 38, 43, 46, 50, 53, 57, 60, 61, 63, 68, 73, 77, 79, 82, 82, 88, 93, 107, 112, 114, 123, 125, 2365, 2377], "ζ = 1/2": [-36, -28, -7, 8, 13, 14, 19, 28, 28, 36, 37, 39, 44, 47, 47, 53, 56, 63, 65, 66, 71, 77, 79, 79, 84, 85, 88, 101, 109, 110, 115, 117, 122, 124, 2364, 2376]}, "(0, ζ, 0)": {"ζ = 0": [-12, 0, 0, 0, 5, 13, 16, 19, 20, 21, 21, 24, 26, 27, 34, 35, 38, 45, 50, 53, 55, 58, 60, 70, 74, 78, 80, 82, 84, 107, 115, 118, 124, 127, 2366, 2378], "ζ = 1/4*": [-12, 2, 4, 6, 10, 13, 16, 19, 21, 21, 22, 23, 26, 28, 35, 36, 39, 44, 49, 52, 53, 58, 60, 69, 74, 78, 81, 84, 84, 107, 115, 118, 124, 127, 2366, 2378], "ζ = 1/2": [-13, 2, 5, 7, 12, 15, 16, 19, 21, 21, 22, 25, 27, 28, 35, 38, 40, 40, 48, 51, 52, 59, 60, 68, 75, 78, 82, 83, 85, 107, 114, 118, 124, 127, 2366, 2378]}, "(0, 0, ζ)": {"ζ = 0": [-12, 0, 0, 0, 5, 13, 16, 19, 20, 21, 21, 24, 26, 27, 34, 35, 38, 45, 50, 53, 55, 58, 60, 70, 74, 78, 80, 82, 84, 107, 115, 118, 124, 127, 2366, 2378], "ζ = 1/4*": [-10, -4, 3, 6, 12, 14, 15, 18, 19, 23, 26, 27, 29, 30, 34, 35, 40, 45, 49, 52, 55, 58, 59, 69, 74, 81, 83, 84, 86, 107, 113, 116, 124, 126, 2366, 2378], "ζ = 1/2": [-6, 6, 10, 10, 10, 11, 15, 16, 18, 23, 27, 31, 32, 34, 36, 38, 45, 46, 48, 50, 54, 55, 59, 68, 74, 82, 84, 88, 92, 106, 111, 112, 124, 125, 2366, 2378]}}, "density_of_states": {"bin_width_cm-1": 200, "percent_of_modes": [87, 0, 0, 0, 0, 0, 0, 0, 0, 0, 0, 6], "percent_imaginary": 7.4}, "mean_frequency_cm-1": null, "zero_point_energy_meV_per_atom": null, "vibrational_entropy_J_per_K_mol_atoms": null, "isochoric_heat_capacity_J_per_K_mol_atoms": null}, "ground_state": {"method": "r²SCAN+rVV10", "program": "our DFT code", "energy_above_hull_meV_per_atom": 128, "magnetic_order": "none"}, "notes_on_the_results": {"notes": ["The imaginary modes weren't calculated again with more k-points, although too few can make one where the bands are steep.", "There are imaginary modes at 8 of the 8 wavevectors that were calculated. The lowest calculated mode is 37i cm⁻¹ at q = (1/2, 0, 1/2). It has 88% of its kinetic energy on Bi and 12% on Hg, and moves the atoms mostly along a. Bi moves furthest. So the crystal, as calculated, would distort at 0 K, unless zero-point motion prevents it. Heat can make such a structure stable, which harmonic phonons can't show.", "The sums over the modes don't count as values, since they need every mode to be real. With every imaginary mode, which is 7.4% of all, taken as a real one of the same size, the sums over the zone give a mean frequency of 186 cm⁻¹, a zero-point energy of 34.5 meV per atom, and at 298 K an entropy of 59.9 and a heat capacity of 23.4 J/(K·mol of atoms). The lowest gap in the spectrum runs from 127 to 2364 cm⁻¹.", "The remaining notes are on the crystal's structure and ground state.", "The crystal's relaxation moved far from the starting structure.", "Spin–orbit coupling takes the ground state's density of states at the Fermi level from 0.17 to 0.26 per eV per atom."]}, "run_times": {"this_property": ["Our DFT code, r²SCAN+rVV10 single point, 163 runs: from 22 s (12 atoms, 192 k-points) to 94 s (24 atoms, 96 k-points) on 16 vCPUs, summing to 2.6 h.", "phonopy, phonon spectrum and thermal properties from given force constants (12 atoms): 2 s on 4 vCPUs (Intel Xeon).", "phonopy, phonon density of states from given force constants (12 atoms): 1 s on 4 vCPUs (Intel Xeon).", "phonopy, phonon dispersion from given force constants (12 atoms): 1 s on 4 vCPUs (Intel Xeon).", "Together these used 41 vCPU-hours."]}}